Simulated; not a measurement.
{"formula": "DyAlGe", "space_group": "Cmcm", "property": "relaxed structure and formation energy", "method": {"name": "r²SCAN", "program": "our DFT code", "known_error": "On compounds of trivalent lanthanides with 4f in the core in our tests, it missed measured volumes by 1.5% and five formation enthalpies by 0.1 eV per atom on average. Its competing phases and elements may have used one too. Put on one zero, their energies agreed within 0.13 meV per atom in nine of ten, but about one magnetic run in fifty ended in another state."}, "notes": ["A learned potential took the relaxation's first steps, and DFT finished it. No distortion of lower symmetry was looked for, except any that an order of spins or orbitals brings, so the crystal may be unstable against one.", "The hull is built from a list of measured and predicted phases of these elements, in the same method. Most of those were relaxed by a learned potential and then loosely by DFT, which in a few left the potential's cell as it was.", "The states at the Fermi level are averaged over about 0.1 eV.", "The formation energy is relative to hcp Dy (taken without spin, though weak 5d moments would lower it by about 20 meV per atom), fcc Al and diamond Ge.", "Dy is calculated as trivalent, with its 4f electrons held in the core, so their moment and levels are left out. Its PAW file is pslibrary's, regenerated with an added f projector that was set by agreement with VASP.", "Holding 4f in the core leaves false steps in formation energy from one lanthanide to the next. The energy above the hull mostly cancels these steps. A frozen 4f shell overstates the lanthanides' contraction. In our r²SCAN tests against measured cells, insulators' volumes were typically 2% too large with Pr or Nd and 1 to 2% too small with Dy to Tm, against 0.5% too large with Y, La or Lu."], "structure": {"cell": {"a": 4.031, "b": 10.427, "c": 5.734}, "sites": [["Dy", "4c", 0, 0.3106, 0.25], ["Al", "4a", 0, 0, 0], ["Ge", "4c", 0, 0.6061, 0.25]], "relaxed_in": "r²SCAN", "before_relaxation": {"source": "a calculated one from the Materials Project", "space_group": "Cmcm", "cell": {"a": 4.022, "b": 10.433, "c": 5.736}, "sites": [["Dy", "4c", 0, 0.3105, 0.25], ["Al", "4a", 0, 0, 0], ["Ge", "4c", 0, 0.6055, 0.25]]}}, "values": {"formation_energy_eV_per_atom": -0.734, "energy_above_hull_meV_per_atom": 0, "band_gap_eV": 0.0, "states_at_fermi_level_per_eV_per_atom": 0.26, "unenhanced_sommerfeld_coefficient_mJ_per_K2_per_mol_of_atoms": 0.6, "density_g_per_cm3": 7.22, "volume_Å3_per_atom": 20.09, "magnetic_order_without_4f_moments": "none", "dimensions_of_bonding": 3, "is_polar": false, "nearest_neighbours_Å": {"Al–Ge": 2.71, "Dy–Ge": 2.93}, "neighbours": {"Dy": "5 Ge (2 at 2.93, 2 at 3.00 and 1 at 3.08 Å), 6 Al (4 at 3.17 and 2 at 3.54 Å) and 4 Dy at 3.73 Å", "Al": "4 Ge at 2.71 Å, 2 Al at 2.87 Å and 4 Dy at 3.17 Å", "Ge": "4 Al at 2.71 Å and 5 Dy (2 at 2.93, 2 at 3.00 and 1 at 3.08 Å)"}, "shortest_distances_of_other_pairs_Å": {"Ge–Ge": 3.62}, "lowest_mixture_of_other_formulas": [{"formula": "Dy3Al2Ge4", "space_group": "C2/m", "share_of_atoms": 0.545, "formation_energy_eV_per_atom": -0.736, "structure_is_from": "Alexandria"}, {"formula": "DyAl3", "space_group": "P6_3/mmc", "share_of_atoms": 0.242, "formation_energy_eV_per_atom": -0.477, "structure_is_from": "the Materials Project"}, {"formula": "Dy3AlGe3", "space_group": "Cmcm", "share_of_atoms": 0.212, "formation_energy_eV_per_atom": -0.871, "structure_is_by_analogy": true}], "energy_above_that_mixture_meV_per_atom": -33}, "measured": ["The measured magnetic order is antiferromagnetic, down to 1.8 K, by magnetisation and heat capacity, on a single crystal (Kumar et al., arXiv:2611.23181, 2026). The calculation holds the 4f electrons of Dy in the core, and so leaves out their moments.", "The measured Néel temperature is 30.5 K, by magnetisation and heat capacity, on a single crystal (Kumar et al., arXiv:2611.23181, 2026). The calculation holds the 4f electrons of Dy in the core, and so leaves out their moments.", "A real order can be non-collinear, or repeat over a longer distance than any of the few arrangements that are calculated."], "notes_on_the_results": {"notes": ["Learned potentials relaxed some other structures of this formula and put them higher, and DFT didn't calculate them, so one may still be lower. The nearest is in space group I4_1md, and is estimated to lie about 40 meV per atom higher.", "The relaxed crystal is itself among the listed phases, one from the Materials Project, and the Materials Project or the COD lists a sample in its space group.", "No lower state came from starting with parallel spins.", "Its electrons could fill whole bands, but these overlap the next by at least 1.81 eV."]}, "run_times": {"relaxation_and_ground_state": ["The learned potential PET-OMat, first guess at the structure, which DFT may not use (6 atoms): 10 s on 4 vCPUs (AMD EPYC).", "Our DFT code, r²SCAN single point, 5 runs (6 atoms): from 8 s (80 k-points, spin-polarised) to 15 s (768 k-points) on 4 vCPUs, summing to 53 s.", "Our DFT code, r²SCAN relaxation (6 atoms, 320 k-points, 5 steps): 10 s on 4 vCPUs (AMD EPYC).", "Our DFT code, r²SCAN single point with band energies (6 atoms, 384 k-points, bands at 330 k-points): 12 s on 16 vCPUs (Intel Xeon).", "Together these used 8.1 vCPU-minutes."]}}